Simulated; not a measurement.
{"formula": "CuVO3", "space_group": "R-3", "property": "band gap", "method": {"name": "HSE06, without phonons or spin–orbit coupling, but for the values that name the coupling", "program": "dft", "known_error": "In our tests on nine compounds of Cu with an early transition metal, HSE06 was usually too wide, by 0.3 eV on average, and in two such oxides of Ag it was within 0.25."}, "notes": ["HSE06's band edges were sought on its k-mesh, at points where the ground state's bands lie at or near their edges, and where its own levels pointed to a narrower gap. So a place that symmetry doesn't fix is usually taken from those bands, and is only rough.", "Coordinates of k are in the reciprocal axes of the conventional cell."], "values": {"band_gap_eV": 1.45, "gap_type": "indirect", "valence_top_at": "near k = (0.03, 0, 0.48)", "conduction_bottom_at": "near k = (0.54, 0.01, 0.01)", "least_direct_gap_eV": 1.49, "least_direct_gap_at": "near k = (0.57, −0.55, 0.16)", "band_gap_with_spin_orbit_eV": 1.44}, "structure": {"cell": {"a": 4.929, "c": 14.057}, "sites": [["Cu", "6c", 0, 0, 0.1415], ["V", "6c", 0, 0, 0.3552], ["O", "18f", 0.0078, 0.37, 0.9237]], "relaxed_in": "r²SCAN", "starting_structure": "a calculated one from the Materials Project"}, "ground_state": {"method": "r²SCAN", "program": "dft", "energy_above_hull_meV_per_atom": 0, "band_gap_eV": 0.71, "magnetic_order": "none"}, "notes_on_the_results": {"notes": ["The gap with spin–orbit coupling is HSE06's, less the 0.01 eV that the coupling takes from the gap in r²SCAN on this structure."]}, "run_times": {"this_property": ["HSE06 single point with band energies (10 atoms, 196 k-points, bands at 6 k-points): 57 s on 16 vCPUs (AMD EPYC).", "r²SCAN+SOC single point with band energies (10 atoms, 196 k-points, with a search for the band edges): 98 s on 16 vCPUs (AMD EPYC).", "Together these used 41 vCPU-minutes.", "Of these, the runs added for a study of the band edges with spin–orbit coupling used 26 vCPU-minutes."]}}